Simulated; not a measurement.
{"formula": "DyNiSb", "space_group": "F-43m", "property": "relaxed structure and ground state", "method": {"name": "revTPSS", "program": "VASP 6.6.1", "in_general": "The crystal is relaxed with density functional theory in VASP, a plane-wave PAW code, using revTPSS, a meta-GGA functional, with spin. DFT starts from a learned potential's guess (PET-MAD or PET-OMat) where that lies near the starting structure, and from the starting structure too where the guess goes far. A few collinear magnetic orders are tried wherever a moment survives, and the relaxation keeps the starting symmetry unless such an order lowers it. All this is at 0 K, for perfectly ordered crystals, without zero-point energy, spin–orbit coupling, a Hubbard U or long-range dispersion forces. VASP gives the energies, forces and stresses, and our own optimiser moves the atoms and the cell, with the stress corrected for the finite cutoff.", "caveats": ["Holding 4f in the core can leave false steps in formation energy against La and Lu, which keep it in the valence. We haven't measured them in revTPSS. A frozen 4f shell overstates the lanthanides' contraction. In our r²SCAN tests against measured cells, insulators' volumes were typically 2% too large with Pr or Nd and 1 to 2% too small with Dy to Tm, against 0.5% too large with Y, La or Lu.", "In our tests this functional took one or more elements, which it isn't run on, to energies that seem too low by over 0.1 eV per atom. A compound could do the same.", "Our PAW files hold the 4f electrons of Dy in the core, as those of a trivalent ion, so its 4f moments and levels are left out unless a method treats that shell by name."]}, "notes": ["Dy is calculated as trivalent, with its 4f electrons held in the core, so their moment and levels are left out.", "Holding 4f in the core can leave false steps in formation energy against La and Lu, which keep it in the valence. We haven't measured them in revTPSS. A frozen 4f shell overstates the lanthanides' contraction. In our r²SCAN tests against measured cells, insulators' volumes were typically 2% too large with Pr or Nd and 1 to 2% too small with Dy to Tm, against 0.5% too large with Y, La or Lu."], "structure": {"cell": {"a": 6.26}, "sites": [["Dy", "4a", 0, 0, 0], ["Ni", "4c", 0.25, 0.25, 0.25], ["Sb", "4b", 0.5, 0.5, 0.5]], "relaxed_in": "revTPSS", "starting_structure": "a measured one from the Crystallography Open Database", "before_relaxation": {"space_group": "F-43m", "cell": {"a": 6.308}, "sites": [["Dy", "4a", 0, 0, 0], ["Ni", "4c", 0.25, 0.25, 0.25], ["Sb", "4b", 0.5, 0.5, 0.5]]}}, "values": {"volume_Å3_per_atom": 20.44, "density_g_per_cm3": 9.29, "formation_energy_eV_per_atom": -0.919, "band_gap_eV": 0.29, "least_direct_gap_eV": 1.26, "magnetic_order_without_4f_moments": "none"}, "measured": ["Measured at an unlisted temperature: a = 6.308 Å (Proc. Rare Earth Res. Conf., 11th 2, 642, 1974; COD 1524279). The relaxed volume is 2.3% smaller."], "notes_on_the_results": {"notes": ["Relaxed DyNiSb: space group F-43m, 3 atoms in the primitive cell, 20.44 Å³ per atom, 9.29 g/cm³", "Neighbours: Dy has 4 Ni at 2.71 Å and 6 Sb at 3.13 Å. Ni has 4 Sb at 2.71 Å and 4 Dy at 2.71 Å. Sb has 4 Ni at 2.71 Å and 6 Dy at 3.13 Å.", "Formation energy: −0.919 eV per atom, from hcp Dy (space group P6_3/mmc), ferromagnetic fcc Ni (space group Fm-3m) and rhombohedral Sb (space group R-3m).", "Magnetism: no moments survive from a start with parallel spins. Dy's 4f moment is left out, since its 4f electrons are held in the core.", "Band gap (revTPSS): 0.29 eV, indirect, from Γ to X. The least direct gap is 1.26 eV, at a point near k = (0.17, 0.06, 0). Here k is in the reciprocal axes of the conventional cell."]}, "run_times": {"this_calculation": ["VASP, revTPSS single point, 5 runs (3 atoms): from 34 s (5×5×5 k-mesh, light settings) to 76 s (8×8×8 k-mesh) on 4 vCPUs (AMD EPYC), summing to 4.7 min.", "The learned potential PET-OMat, finite-difference Hessian to precondition DFT's relaxation, 2 runs (3 atoms): 10 to 15 s each on 4 vCPUs (AMD EPYC).", "VASP, revTPSS relaxation, 2 runs (3 atoms, 3 steps): 1.8 min (7×7×7 k-mesh) and 2.7 min (6×6×6 k-mesh) on 4 vCPUs (AMD EPYC).", "VASP, revTPSS single point with band energies (3 atoms, 7×7×7 k-mesh, bands at 99 k-points): 2.7 min on 4 vCPUs (AMD EPYC).", "Together these used 49 vCPU-minutes."]}}